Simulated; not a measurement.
{"formula": "ZrHSeI", "space_group": "R3m", "property": "relaxed structure and formation energy", "method": {"name": "r²SCAN+rVV10", "program": "dft", "known_error": "On layered crystals in our tests, it missed measured formation enthalpies by 0.08 eV per atom and volumes by 1.9% on average. Its competing phases and elements may have used any of our builds. Put on one zero, their energies agreed within 0.13 meV per atom in nine of ten, but about one magnetic run in fifty ended in another state."}, "notes": ["A learned potential took the relaxation's first steps, and DFT finished it. No distortion of lower symmetry was looked for, except any that an order of spins or orbitals brings, so the crystal may be unstable against one.", "The values with spin–orbit coupling rest on a further run, with no atom moved. All the others leave it out.", "The hull is built from a list of measured and predicted phases of these elements, in the same method. Most of those were relaxed by a learned potential and then loosely by DFT, which in a few left the potential's cell as it was.", "In our tests the cohesive energies of 22 transition metals missed by 0.4 eV per atom on average, and a compound carries its elements' errors in proportion.", "The formation energy leaves out zero-point energy, which matters with so much hydrogen.", "Our list of phases has no other structure of this formula, so none was compared.", "The gap in r²SCAN+rVV10 is typically 20 to 30% too narrow, by our tests."], "values": {"formation_energy_eV_per_atom": -1.143, "energy_above_hull_meV_per_atom": 0, "cohesive_energy_eV_per_atom": 4.26, "band_gap_eV": 1.81, "gap_is_direct": false, "least_direct_gap_eV": 2.14, "density_g_per_cm3": 5.94, "volume_Å3_per_atom": 20.84, "magnetic_order": "none", "formation_energy_with_spin_orbit_eV_per_atom": -1.137, "band_gap_with_spin_orbit_eV": 1.73, "least_direct_gap_with_spin_orbit_eV": 2.01, "dimensions_of_bonding": 2, "is_polar": true, "nearest_neighbours_Å": {"Zr–H": 2.13, "Zr–Se": 2.71, "H–I": 2.92}, "neighbours": {"Zr": "3 H at 2.13 Å, 3 Se at 2.71 Å and 3 I at 3.01 Å", "H": "3 Zr at 2.13 Å", "Se": "3 Zr at 2.71 Å", "I": "3 H at 2.92 Å and 3 Zr at 3.01 Å"}, "shortest_distances_of_other_pairs_Å": {"Zr–Zr": 3.69}, "lowest_mixture_of_other_formulas": [{"formula": "ZrH2Se", "space_group": "R3m", "share_of_atoms": 0.5, "formation_energy_eV_per_atom": -0.949, "structure_is_from": "Alexandria"}, {"formula": "ZrI4", "space_group": "P2/c", "share_of_atoms": 0.312, "formation_energy_eV_per_atom": -1.061, "structure_is_from": "the Materials Project"}, {"formula": "ZrSe2", "space_group": "P-3m1", "share_of_atoms": 0.188, "formation_energy_eV_per_atom": -1.57, "structure_is_from": "the Materials Project"}], "energy_above_that_mixture_meV_per_atom": -43}, "structure": {"cell": {"a": 3.689, "c": 21.214}, "sites": [["Zr", "3a", 0, 0, 0], ["H", "3a", 0, 0, 0.3394], ["Se", "3a", 0, 0, 0.5874], ["I", "3a", 0, 0, 0.7667]], "relaxed_in": "r²SCAN+rVV10", "before_relaxation": {"source": "a calculated one from the Alexandria database", "space_group": "R3m", "cell": {"a": 3.705, "c": 22.091}, "sites": [["Zr", "3a", 0, 0, 0], ["H", "3a", 0, 0, 0.3391], ["Se", "3a", 0, 0, 0.5896], ["I", "3a", 0, 0, 0.7632]]}}, "notes_on_the_results": {"notes": ["Through its 3 H, 3 Se and 3 I, Zr shares faces with 6 Zr.", "The strongest bonds, judged by their lengths, form layers, and the shortest contact between those is Se–I at 3.90 Å.", "The formation energy is relative to ω-Zr (lower in r²SCAN+rVV10 than its usual form), H₂ molecules, trigonal Se and solid I₂.", "The relaxed crystal is itself among the listed phases, one from Alexandria.", "No moments survive from a start with parallel spins.", "The band gap is indirect, from a point near k = (0.07, 0.02, 1.5) to a point near k = (0.16, 0.16, 0). The least direct gap lies at a point near k = (0.1, 0.1, 0). Here k is in the reciprocal axes of the conventional cell."]}, "run_times": {"relaxation_and_ground_state": ["The learned potential PET-MAD, first guess at the structure, which DFT may not use (4 atoms): 15 s on 4 vCPUs (Intel Xeon).", "r²SCAN+rVV10 single point, 2 runs (4 atoms): 3 s (81 k-points) and 4 s (108 k-points, spin-polarised) on 4 vCPUs (AMD EPYC).", "r²SCAN+rVV10 relaxation, 2 runs (4 atoms): 8 s (500 k-points, 5 steps) and 14 s (108 k-points, 8 steps) on 4 vCPUs (AMD EPYC).", "r²SCAN+rVV10 single point with band energies, 3 runs (4 atoms, 108 k-points): from 3 s (bands at 11 k-points) to 13 s (bands at 96 k-points) on 4 vCPUs (AMD EPYC), summing to 25 s.", "r²SCAN+rVV10+SOC single point with band energies (4 atoms, 81 k-points, bands at 13 k-points): 5 s on 4 vCPUs (AMD EPYC).", "Together these used 4.9 vCPU-minutes."]}}